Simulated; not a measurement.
{"formula": "SrC2O4·H2O", "space_group": "P-1", "property": "spin–orbit splittings at the band edges", "method": {"name": "r²SCAN with spin–orbit coupling", "program": "dft", "known_error": "In our tests on 11 semiconductors with no atom heavier than tellurium, r²SCAN's split-off energies were typically 5% under the measured ones (in Carrier and Wei, arXiv:cond-mat/0403409), while its gaps are usually too narrow, and its spin splittings have had only one test against measurement (Sakano et al., arXiv:1205.3005)."}, "notes": ["The bands, and so the gap, were made self-consistent with spin–orbit coupling, with no atom moved.", "The crystal has an inversion, which with time reversal keeps every level twofold, so no band's spins are split.", "Coordinates of k are in the reciprocal axes of the conventional cell.", "The remaining notes are on the crystal's structure and ground state.", "The gap in r²SCAN is typically 20 to 30% too narrow, by our tests."], "values": {"r²SCAN_gap_without_the_coupling_eV": 4.01, "r²SCAN_gap_with_the_coupling_eV": 4.01, "valence_top_at": "zone-boundary point k = (0.5, 0, 0.5)", "conduction_bottom_at": "zone-boundary point k = (0.5, 0, 0.5)", "valence_spin_splitting_meV": 0, "valence_spin_splitting_coefficient_α_eV_Å": 0, "conduction_spin_splitting_meV": 0, "conduction_spin_splitting_coefficient_α_eV_Å": 0}, "structure": {"cell": {"a": 6.501, "b": 6.518, "c": 6.522, "alpha": 77.93, "beta": 70.53, "gamma": 71.35}, "sites": [["Sr", "2i", 0.192, 0.1885, 0.4804], ["H", "2i", 0.283, 0.3131, 0.9918], ["H", "2i", 0.3262, 0.513, 0.0543], ["C", "2i", 0.0647, 0.0637, 0.0331], ["C", "2i", 0.3954, 0.6032, 0.5032], ["O", "2i", 0.0716, 0.0261, 0.2275], ["O", "2i", 0.1515, 0.1946, 0.8856], ["O", "2i", 0.2151, 0.572, 0.502], ["O", "2i", 0.3538, 0.357, 0.0824], ["O", "2i", 0.425, 0.7826, 0.5094]], "relaxed_in": "r²SCAN", "starting_structure": "a calculated one from the Materials Cloud three-dimensional crystals database, as copied in the data set Massive Atomic Diversity"}, "ground_state": {"method": "r²SCAN", "program": "dft", "energy_above_hull_meV_per_atom": 56, "magnetic_order": "none"}, "notes_on_the_results": {"notes": ["Without the coupling, neither edge is a threefold level that lies clear of the other bands, so no split-off energy is given."]}, "run_times": {"this_property": ["r²SCAN+SOC single point with band energies (20 atoms, 36 k-points, with a search for the band edges over many further k-points): 15 s on 16 vCPUs (AMD EPYC)."]}}